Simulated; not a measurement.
{"formula": "ScNbO4", "space_group": "P2/c", "property": "point defect", "of": {"defect": "interstitial O"}, "method": {"name": "r²SCAN supercell at one k-point, searched from several starting structures in PBEsol, relaxed in VASP, given its energies by single points in our DFT code, corrected for its size, and set against HSE06's band edges, with VASP's changes of energy in a larger supercell of 240 atoms", "program": "VASP 6.6.1 for the supercells' structures, with our DFT code for their energies, our DFT code for the band edges and the permittivity, and pydefect 0.10.1 for the correction", "known_error": "This sort of defect wasn't checked systematically, but donors' levels deeper than 0.1 eV were 0.4 eV from measured ones on average, and anion vacancies' 0.6 eV; formation energies were 0.5 eV off for Schottky and Frenkel pairs, nearly all in halides, and a like calculation of neutral oxygen vacancies was 0.8 eV off; those tests had no larger supercell. All those tests but the oxygen vacancies' had VASP's energies for the supercells, and not our DFT code's. The cells weren't relaxed again in our DFT code, which would usually change the energies only slightly. A capture's relaxation and emission peak are more sensitive to that."}, "notes": ["Charges from +2 to −2 were calculated, in a supercell of 96 atoms whose images lie 11.2 Å apart. There, at one mean-value k-point, away from Γ, VASP relaxed 33 defect structures with PBEsol, and then, with r²SCAN, the best at each charge that the defect held. A relaxation stops, often at its first step in the second functional, once it is predicted to gain under 4 meV more in the first or 8 meV in the second, and that gain is counted. One that runs out of steps may have up to 50 meV left. The size correction (after Kumagai and Oba) uses a static permittivity of 19 to 32 by axis.", "Each charge's spin was chosen at a k-point that splits degenerate levels, and in PBEsol unless another came close there, so a higher one may be the true one. Only its likeliest places were calculated, so a lower one may have been missed. Only the nearest neighbours are listed, so longer bonds may be left out. In such a compound of Nb, HSE06's gap may be too wide as well as too narrow, and the levels' depths err with it. The edges' error also passes into the formation energies of charged states, and of those with a shallow or localised carrier.", "The remaining notes are on the crystal's structure and ground state.", "In a wide-gap oxide of Ti, V, Nb, Ta, Mo or W, the gap in r²SCAN is typically 0 to 15% below the measured edge of absorption, by our tests."], "caution": "Some of these results are doubtful; see the notes after them.", "structure": {"cell": {"a": 4.821, "b": 5.689, "c": 5.093, "beta": 91.08}, "sites": [["Sc", "2e", 0, 0.1824, 0.25], ["Nb", "2f", 0.5, 0.6838, 0.25], ["O", "4g", 0.236, 0.1144, 0.5928], ["O", "4g", 0.2815, 0.3937, 0.0621]], "relaxed_in": "r²SCAN", "starting_structure": "a calculated one from the Materials Project"}, "values": {"host_band_gap_eV": 5.13, "stable_charges": null, "transition_levels": [{"charges": "+2/+1", "above_valence_band_eV": 0.95, "below_conduction_band_eV": 4.18}, {"charges": "+1/0", "above_valence_band_eV": 1.3, "below_conduction_band_eV": 3.83}, {"charges": "0/-2", "above_valence_band_eV": 2.54, "below_conduction_band_eV": 2.58}], "formation_energy_with_fermi_level_at_valence_band_top_eV": {"+2": 0.54, "+1": 1.49, "0": 2.79, "-1": 5.76, "-2": 7.88}, "formation_energy_with_fermi_level_in_mid_gap_eV": 2.76, "growth_for_these_energies": {"favours_the_defect": "most", "chemical_potentials_from_elements_at_0_K_eV": {"O": -1.1}, "in_equilibrium_with": ["O₂ gas at 1000 K and 1 bar"]}, "opposite_growth": {"chemical_potentials_from_elements_at_0_K_eV": {"O": -3.91}, "in_equilibrium_with": ["solid Sc₂O₃ from the Materials Project", "solid ScNb₃O₆ from our own calculations"], "adds_to_formation_energy_eV": 2.81}, "unpaired_electrons": {"+2": 0, "+1": 1, "0": 0, "-2": 0}, "capture_of_a_carrier": {"charge_before": -1, "captures": "hole", "zero_phonon_line_eV": 2.97, "relaxation_energy_eV": 1.99, "mean_phonon_energy_meV": null, "huang_rhys_factor": null, "classical_barrier_to_nonradiative_capture_eV": null, "emission_peak_if_radiative_eV": 0.98, "emission_width_at_300_K_eV": 0.8}}, "ground_state": {"method": "r²SCAN", "program": "our DFT code", "energy_above_hull_meV_per_atom": 0, "magnetic_order": "none"}, "notes_on_the_results": {"notes": ["Aligned by the mean electrostatic potential, HSE06's valence-band top lies 0.71 eV below r²SCAN's, and its conduction-band bottom 0.47 eV above r²SCAN's, whose gap is 3.95 eV with the supercell's settings. Unless it is said below, a deep level stays put while those edges move, so its depth changes by that edge's shift.", "The formation energies and levels are from single points in our DFT code with r²SCAN, at the same k-point, on the structures that VASP relaxed: the perfect cell's and the defect's at charges of +2, +1, 0, −1 and −2, and also as the trapped hole distorts it. The elements' energies are our DFT code's too, as the chemical potentials are. The structures, the spins, the orbitals that decide which states count, the changes in the larger supercell and the relaxation that follows a capture are VASP's. So are r²SCAN's own gap and band edges above, and the energy by which the perfect crystal traps a carrier, which therefore compares only roughly with the energies here.", "With r²SCAN, VASP also relaxed the states that are stable or nearly so in a larger supercell, of 240 atoms whose images lie 15.4 Å apart, and corrected them likewise. That changed their energies by −0.02 eV at +2, −0.04 eV at +1, 0.00 eV at 0, 0.00 eV at −1 and +0.01 eV at −2. The results include those changes, while the structures, the relaxation that follows a capture and any other state's energy are the first cell's. Counting from the valence-band top, the first cell alone gave (+2/+1) at 0.97 eV; (+1/0) at 1.26 eV; (0/−2) at 2.54 eV.", "The level (0/−2) takes more than one electron at once (negative U), and there the charge −1 lies 0.42 eV higher.", "At a charge of −2, it has 2 Nb at 2.14 Å, 2 Sc at 2.21 to 2.27 Å and 4 O at 2.21 to 2.51 Å, and one O atom has moved 0.9 Å away from it. At a charge of 0, it has 1 O at 1.49 Å. At a charge of +1, with one unpaired electron and 74% of the atoms' spin on two O, it has 1 O at 1.38 Å. At a charge of +2, it has 2 O at 1.44 to 1.53 Å.", "From its element at 0 K, whatever else that would form, it costs 1.10 eV less.", "At a charge of −1 the defect can capture a hole from the valence-band top, which frees 2.97 eV. The atoms then rearrange, by 14.0 amu^½ Å in mass-weighted distance, and give 1.99 eV to phonons, so the emission peaks at 0.98 eV. Of that relaxation, 0.26 eV is the correction for the cell's size, mostly for the ions' polarisation beyond it. The motion and its forces are only those within the cell. An atom moves by 1.5 Å or more, so that distance is too long if a like site lies nearer. By the forces that set off that motion, the phonons' mean energy is 33 meV, and so the Huang–Rhys factor is 60. That makes the band 0.60 eV wide at half its height in the cold, and 0.80 eV at 300 K. The two states' parabolas cross 0.12 eV up, which is the classical barrier to capture without light. Any error in HSE06's gap passes into these energies. This capture is at the level (0/−1), 2.97 eV above the valence-band top and 2.16 eV below the conduction-band bottom. That isn't among the levels above, since the state at a charge of −1 misses being stable by 0.42 eV where it comes nearest. In that state, with one unpaired electron and 82% of the atoms' spin on two O, it has 2 O at 1.97 to 2.32 Å, 2 Nb at 2.13 to 2.19 Å and 1 Sc at 2.23 Å, and one O atom has moved 0.8 Å away from it. One pair of parabolas doesn't describe so long a move, so the phonons' energy, the Huang–Rhys factor and the barrier can't be trusted. The hole is taken from its band's edge, though by this method it first traps itself in this crystal, by 0.57 eV, which would lower the zero-phonon line by as much. In our tests in GaN, this method's emission peaks were 0.15 to 0.9 eV too low.", "A separate search, for the crystal's doping limits, found this defect lower in the first supercell, with a formation energy at the valence-band top of 12.57 eV at a charge of −3 (for a charged state, that is VASP's energy plus the two codes' difference in this study). So which charges are stable isn't settled, nor is any level or energy that this undercuts.", "These numbers aren't settled, and are only for information. The charges that came out stable are +2, +1, 0 and −2.", "O₂ is taken as no richer than at 1000 K and 1 bar, and all else is at 0 K. With the Fermi level less than 1.19 eV below the conduction-band bottom its energy is below zero, so it would form until it had pushed the Fermi level back."]}, "run_times": {"this_property": ["Our DFT code, r²SCAN single point, 8 runs: from 7 s (12 atoms, 72 k-points) to 3.2 min (97 atoms, 1 k-point, charged cell) on 4 vCPUs, summing to 9.3 min.", "Our DFT code, HSE06 single point with band energies (12 atoms, 40 k-points, bands at 12 k-points): 70 s on 16 vCPUs (AMD EPYC).", "Our DFT code, r²SCAN single point with band energies, 2 runs (12 atoms, 144 k-points): 11 s (bands at 4 k-points) and 25 s (bands at 18 k-points) on 4 vCPUs.", "Our DFT code, r²SCAN DFPT Γ-point phonons, permittivity and Born charges with their ground state (12 atoms, 72 k-points, further k-points of its own for the field's response): 17 s on 16 vCPUs (AMD EPYC).", "pydefect, finite-size charge corrections, 42 runs: 2 to 4 s each on 4 vCPUs, summing to 99 s.", "Its runs, timed or not, include those on the perfect crystal, and any on an element, but not those behind its hull of competing phases."]}}